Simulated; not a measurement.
{"formula": "Zr6NiSn2H10", "space_group": "P-62c", "property": "plasma frequency and Fermi velocity", "method": {"name": "r²SCAN", "program": "The DFT code and BoltzTraP2 26.3.1", "known_error": "In our tests on 28 metals, its plasma frequencies missed the measured ones by 13% in the median and were mostly too high, most of all in the magnets Fe and FeSn, at 1.7 and 2.6 times the measured."}, "notes": ["BoltzTraP2 interpolated the bands from 728 irreducible k-points. The sums over the Fermi surface are at 300 K, without spin–orbit coupling. The plasma frequency is Drude's, unscreened. All electrons are taken to have one mean free path λ, which isn't calculated. Correlations that make electrons heavier are left out."], "values": {"plasma_frequency_eV": 1.55, "rms_fermi_velocity_1e5_m_per_s": 1.65, "resistivity_times_mean_free_path_1e-16_ohm_m2": 36.5, "lowest_plasma_frequency_eV": 1.51, "highest_plasma_frequency_eV": 1.63, "resistivity_times_mean_free_path_along_best_axis_1e-16_ohm_m2": 33.0, "resistivity_times_mean_free_path_along_worst_axis_1e-16_ohm_m2": 38.6}, "structure": {"cell": {"a": 8.138, "c": 7.321}, "sites": [["Zr", "6g", 0.2579, 0, 0], ["Zr", "6h", 0.0486, 0.6328, 0.25], ["Ni", "2b", 0, 0, 0.25], ["Sn", "4f", "1/3", "2/3", 0.5408], ["H", "2a", 0, 0, 0], ["H", "6g", 0.7269, 0, 0], ["H", "6h", 0.1032, 0.4014, 0.25], ["H", "6h", 0.2366, 0.1173, 0.25]], "relaxed_in": "r²SCAN", "starting_structure": "a calculated one from the Materials Project"}, "ground_state": {"method": "r²SCAN", "program": "dft", "energy_above_hull_meV_per_atom": 102, "magnetic_order": "none"}, "notes_on_the_results": {"notes": ["The plasma frequency is 1.51 eV in the ab plane and 1.63 along c, with a root mean square of 1.55. On their own k-mesh, these sums have 0.37 states per eV and atom at the Fermi level.", "The resistivity times λ is 38.6 × 10⁻¹⁶ Ω m² in the ab plane and 33.0 along c, with a harmonic mean of 36.5."]}, "run_times": {"this_property": ["r²SCAN single point with band energies, 9 runs (38 atoms, 150 k-points): from 23 s (bands at 28 k-points) to 2.9 min (bands at 728 k-points) on 16 vCPUs (AMD EPYC), summing to 16 min.", "BoltzTraP2, band interpolation and Boltzmann transport, 5 runs (38 atoms, 10 bands): from 3 s (50 irreducible k-points) to 13 s (728 irreducible k-points) on 4 vCPUs (AMD EPYC), summing to 31 s.", "Together these used 4.2 vCPU-hours."]}}